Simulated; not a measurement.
{"series": "Fluorite oxides with 4 Fe on cation sites and 2 anion vacancies, in a cell of 32 formula units, stress-free", "what_changes": "the host", "about": "These values are gathered from the members' own records, and the series may have further members that aren't given here. A pair of members is compared in the methods that have both. The methods disagree on it if two put it in opposite orders, each by more than any stated margin, and it's otherwise too close to tell if one is within that margin. Signs are counted likewise. A percentage is null where the mean size is within the margin. Agreement between methods doesn't show that they're right.", "quantities": [{"quantity": "the monoclinic (P2₁/c) phase's energy over the polar phase's, in meV per formula unit", "methods_and_checks": ["DFT, from structures that the learned potential PET-MAD proposed. Each semilocal functional has its own relaxations, and any other method is a single point on those of r²SCAN+rVV10. The nearest checks against measurements follow, for r²SCAN+rVV10. The tetragonal phase's energy over the monoclinic's at 0 K, against the heats of that change in hot HfO2 and ZrO2: 28% too high on 2 values (mark 30%); the change is 98% off. This missed our marks. Whether the dopants with which one lab found a high remanent polarisation (Y, La, Sr, Ba, Nd, Sm and Er) favour polar over monoclinic HfO2, at 6.25%, more than those with a low one (Al, Ga, In, Mg, Co and Ni): 42 of 42 pairs go the right way. This met our marks. The order within either group wasn't tested. Which way HfO2's phases move with more Y, Sr, Ba, Mg or Ce, against experiment: 5 of 6 go the right way. This met our marks. The wrong one is Mg's."], "members": [{"member": "Hf0.5Zr0.5O2", "r²SCAN": -51.3, "PBEsol": -52.0, "LDA": -41.0, "HSE06": -63.3}, {"member": "HfO2", "r²SCAN": -58.1, "PBEsol": -57.1, "HSE06": -67.5}, {"member": "ZrO2", "r²SCAN": -36.1, "PBEsol": -40.3, "LDA": -30.7, "HSE06": -44.4}]}, {"quantity": "the tetragonal (P4₂/nmc) phase's energy over the polar phase's, in meV per formula unit", "methods_and_checks": ["DFT, from structures that the learned potential PET-MAD proposed. Each semilocal functional has its own relaxations, and any other method is a single point on those of r²SCAN+rVV10. The nearest checks against measurements follow, for r²SCAN+rVV10. The tetragonal phase's energy over the monoclinic's at 0 K, against the heats of that change in hot HfO2 and ZrO2: 28% too high on 2 values (mark 30%); the change is 98% off. This missed our marks. Whether the dopants with which one lab found a high remanent polarisation (Y, La, Sr, Ba, Nd, Sm and Er) favour polar over monoclinic HfO2, at 6.25%, more than those with a low one (Al, Ga, In, Mg, Co and Ni): 42 of 42 pairs go the right way. This met our marks. The order within either group wasn't tested. Which way HfO2's phases move with more Y, Sr, Ba, Mg or Ce, against experiment: 5 of 6 go the right way. This met our marks. The wrong one is Mg's."], "members": [{"member": "Hf0.5Zr0.5O2", "note": "Its own record lists a doubt. The cell that is listed as tetragonal is so only on average. It has distorted with the cell's own period, and only 38% of the Hf and Zr that could have eight bonds keep them. An undistorted tetragonal phase would lie higher.", "r²SCAN": -16.3, "PBEsol": -23.7, "LDA": -34.1, "HSE06": -13.7}, {"member": "HfO2", "note": "Its own record lists a doubt. The cell that is listed as tetragonal is so only on average. It has distorted with the cell's own period, and only 33% of the Hf and Zr that could have eight bonds keep them. An undistorted tetragonal phase would lie higher.", "r²SCAN": -12.5, "PBEsol": -18.8, "HSE06": -11.6}, {"member": "ZrO2", "note": "Its own record lists a doubt. The cell that is listed as tetragonal is so only on average. It has distorted with the cell's own period, and only 43% of the Hf and Zr that could have eight bonds keep them. An undistorted tetragonal phase would lie higher.", "r²SCAN": -22.3, "PBEsol": -28.8, "LDA": -40.1, "HSE06": -18.7}]}, {"quantity": "the polar phase's gap, in eV", "methods_and_checks": ["DFT, from structures that the learned potential PET-MAD proposed. Each semilocal functional has its own relaxations, and any other method is a single point on those of r²SCAN+rVV10. The gap counts a defect's level. The nearest checks against measurements follow. The HSE06 gap, against a film of Hf0.5Zr0.5O2: 6% too high on 1 value (mark 10%). This met our marks."], "members": [{"member": "Hf0.5Zr0.5O2", "r²SCAN+rVV10": 1.67, "r²SCAN": 1.71, "PBEsol": 0.61, "LDA": 0.29, "HSE06": 3.61}, {"member": "HfO2", "r²SCAN+rVV10": 1.58, "r²SCAN": 1.63, "PBEsol": 0.54, "LDA": 0.21, "HSE06": 3.55}, {"member": "ZrO2", "r²SCAN+rVV10": 1.67, "r²SCAN": 1.7, "PBEsol": 0.61, "LDA": 0.3, "HSE06": 3.6}], "agreement": {"margin": 0.03, "all methods": {"on_each_member's_sign": {"agree": 3, "disagree": 0}, "on_each_pair's_order": {"agree": 2, "disagree": 0, "too_close_to_tell": 1}}, "r²SCAN against r²SCAN+rVV10": {"on_each_member's_sign": {"agree": 3, "disagree": 0}, "on_each_pair's_order": {"agree": 2, "disagree": 0, "too_close_to_tell": 1}, "mean_difference": 0.04, "mean_absolute_difference_as_percent_of_the_mean_size": 2.4, "mean_absolute_difference_in_changes_between_members_as_percent_of_their_mean_size": 22.2}, "PBEsol against r²SCAN+rVV10": {"on_each_member's_sign": {"agree": 3, "disagree": 0}, "on_each_pair's_order": {"agree": 2, "disagree": 0, "too_close_to_tell": 1}, "mean_difference": -1.05, "mean_absolute_difference_as_percent_of_the_mean_size": 64.2, "mean_absolute_difference_in_changes_between_members_as_percent_of_their_mean_size": 22.2}, "LDA against r²SCAN+rVV10": {"on_each_member's_sign": {"agree": 3, "disagree": 0}, "on_each_pair's_order": {"agree": 2, "disagree": 0, "too_close_to_tell": 1}, "mean_difference": -1.37, "mean_absolute_difference_as_percent_of_the_mean_size": 83.7, "mean_absolute_difference_in_changes_between_members_as_percent_of_their_mean_size": 11.1}, "HSE06 against r²SCAN+rVV10": {"on_each_member's_sign": {"agree": 3, "disagree": 0}, "on_each_pair's_order": {"agree": 2, "disagree": 0, "too_close_to_tell": 1}, "mean_difference": 1.95, "mean_absolute_difference_as_percent_of_the_mean_size": 118.7, "mean_absolute_difference_in_changes_between_members_as_percent_of_their_mean_size": 44.4}}}, {"quantity": "the barrier to uniform reversal by the tetragonal structure, in meV per formula unit", "methods_and_checks": ["DFT, from structures that the learned potential PET-MAD proposed. Each semilocal functional has its own relaxations, and any other method is a single point on those of r²SCAN+rVV10. A barrier is its top over the starting state, so it leaves out the larger climb from any lower structure on the way. Barriers have no measured values. The nearest checks against measurements follow, for r²SCAN+rVV10. The steepest slope of a uniform reversal's energy against its polarisation, on the route where it's least, against the coercive fields along c of (111) HfO2 films with Ce, Y or Zr: 7.7 times as large on 5 values (mark 50%). This missed our marks. Films switch by nuclei and moving walls."], "members": [{"member": "Hf0.5Zr0.5O2", "r²SCAN+rVV10": 73.6, "r²SCAN": 69.6, "PBEsol": 68.8, "LDA": 69.4, "HSE06": 73.0}, {"member": "HfO2", "r²SCAN+rVV10": 88.0, "r²SCAN": 83.2, "PBEsol": 81.3, "LDA": 81.9, "HSE06": 86.3}, {"member": "ZrO2", "note": "No value, as the reversed state relaxed to a structure nearer to the tetragonal phase."}], "agreement": {"margin": 2.0, "all methods": {"on_each_member's_sign": {"agree": 2, "disagree": 0}, "on_each_pair's_order": {"agree": 1, "disagree": 0}}, "r²SCAN against r²SCAN+rVV10": {"on_each_member's_sign": {"agree": 2, "disagree": 0}, "on_each_pair's_order": {"agree": 1, "disagree": 0}, "mean_difference": -4.4, "mean_absolute_difference_as_percent_of_the_mean_size": 5.4, "mean_absolute_difference_in_changes_between_members_as_percent_of_their_mean_size": 5.6}, "PBEsol against r²SCAN+rVV10": {"on_each_member's_sign": {"agree": 2, "disagree": 0}, "on_each_pair's_order": {"agree": 1, "disagree": 0}, "mean_difference": -5.75, "mean_absolute_difference_as_percent_of_the_mean_size": 7.1, "mean_absolute_difference_in_changes_between_members_as_percent_of_their_mean_size": 13.2}, "LDA against r²SCAN+rVV10": {"on_each_member's_sign": {"agree": 2, "disagree": 0}, "on_each_pair's_order": {"agree": 1, "disagree": 0}, "mean_difference": -5.15, "mean_absolute_difference_as_percent_of_the_mean_size": 6.4, "mean_absolute_difference_in_changes_between_members_as_percent_of_their_mean_size": 13.2}, "HSE06 against r²SCAN+rVV10": {"on_each_member's_sign": {"agree": 2, "disagree": 0}, "on_each_pair's_order": {"agree": 1, "disagree": 0}, "mean_difference": -1.15, "mean_absolute_difference_as_percent_of_the_mean_size": 1.4, "mean_absolute_difference_in_changes_between_members_as_percent_of_their_mean_size": 7.6}}}, {"quantity": "the barrier to uniform reversal across the cation planes, in meV per formula unit", "methods_and_checks": ["DFT, from structures that the learned potential PET-MAD proposed. Each semilocal functional has its own relaxations, and any other method is a single point on those of r²SCAN+rVV10. A barrier is its top over the starting state, so it leaves out the larger climb from any lower structure on the way. Barriers have no measured values. The nearest checks against measurements follow, for r²SCAN+rVV10. The steepest slope of a uniform reversal's energy against its polarisation, on the route where it's least, against the coercive fields along c of (111) HfO2 films with Ce, Y or Zr: 7.7 times as large on 5 values (mark 50%). This missed our marks. Films switch by nuclei and moving walls."], "members": [{"member": "Hf0.5Zr0.5O2", "note": "Its own record lists a doubt. On the route across the cation planes, in r²SCAN+rVV10, r²SCAN, PBEsol and LDA, an atom ends on another site than its own, as when it fills a vacancy. That hop is part of the route's energies and of the charge that it moves. In images of the route across the cation planes, the DFT code warned of lower_energy_magnetic_state.", "r²SCAN+rVV10": 129.4, "r²SCAN": 140.2, "PBEsol": 123.1, "LDA": 120.3, "HSE06": 155.6}, {"member": "HfO2", "note": "Its own record lists a doubt. On the route across the cation planes, in r²SCAN+rVV10, r²SCAN, PBEsol and LDA, an atom ends on another site than its own, as when it fills a vacancy. That hop is part of the route's energies and of the charge that it moves.", "r²SCAN+rVV10": 141.5, "r²SCAN": 152.2, "PBEsol": 134.3, "LDA": 130.7, "HSE06": 166.4}, {"member": "ZrO2", "note": "Its own record lists a doubt. On the route across the cation planes, in r²SCAN+rVV10, r²SCAN, PBEsol and LDA, an atom ends on another site than its own, as when it fills a vacancy. That hop is part of the route's energies and of the charge that it moves. In images of the route across the cation planes, the DFT code warned of lower_energy_magnetic_state.", "r²SCAN+rVV10": 123.3, "r²SCAN": 134.1, "PBEsol": 117.6, "LDA": 115.0, "HSE06": 151.4}], "agreement": {"margin": 2.0, "all methods": {"on_each_member's_sign": {"agree": 3, "disagree": 0}, "on_each_pair's_order": {"agree": 3, "disagree": 0}}, "r²SCAN against r²SCAN+rVV10": {"on_each_member's_sign": {"agree": 3, "disagree": 0}, "on_each_pair's_order": {"agree": 3, "disagree": 0}, "mean_difference": 10.8, "mean_absolute_difference_as_percent_of_the_mean_size": 8.2, "mean_absolute_difference_in_changes_between_members_as_percent_of_their_mean_size": 0.5}, "PBEsol against r²SCAN+rVV10": {"on_each_member's_sign": {"agree": 3, "disagree": 0}, "on_each_pair's_order": {"agree": 3, "disagree": 0}, "mean_difference": -6.4, "mean_absolute_difference_as_percent_of_the_mean_size": 4.9, "mean_absolute_difference_in_changes_between_members_as_percent_of_their_mean_size": 8.2}, "LDA against r²SCAN+rVV10": {"on_each_member's_sign": {"agree": 3, "disagree": 0}, "on_each_pair's_order": {"agree": 3, "disagree": 0}, "mean_difference": -9.4, "mean_absolute_difference_as_percent_of_the_mean_size": 7.2, "mean_absolute_difference_in_changes_between_members_as_percent_of_their_mean_size": 13.7}, "HSE06 against r²SCAN+rVV10": {"on_each_member's_sign": {"agree": 3, "disagree": 0}, "on_each_pair's_order": {"agree": 3, "disagree": 0}, "mean_difference": 26.4, "mean_absolute_difference_as_percent_of_the_mean_size": 20.1, "mean_absolute_difference_in_changes_between_members_as_percent_of_their_mean_size": 17.6}}}, {"quantity": "the polarisation that reverses by the tetragonal structure, in μC/cm²", "methods_and_checks": ["DFT, from structures that the learned potential PET-MAD proposed. Each semilocal functional has its own relaxations, and any other method is a single point on those of r²SCAN+rVV10. The nearest checks against measurements follow, for r²SCAN+rVV10. The polarisation by the tetragonal route, against spontaneous ones inferred from Y-doped HfO2 films: 12% off on 3 values (mark 20%). This met our marks. That polarisation, against √3 times the remanent one of (111) HfO2 films with Ce, Y or Zr: 2.1 times as large on 5 values (mark 20%); the changes are 46% off; 2 of 2 go the right way. This missed our marks. A remanent value counts only the part of a film that is polar and switches."], "members": [{"member": "Hf0.5Zr0.5O2", "r²SCAN+rVV10": 42.7, "r²SCAN": 38.8, "LDA": 45.9}, {"member": "HfO2", "r²SCAN+rVV10": 43.8, "r²SCAN": 40.1, "PBEsol": 43.8, "LDA": 46.8}, {"member": "ZrO2", "note": "No value, as the reversed state relaxed to a structure nearer to the tetragonal phase."}]}, {"quantity": "the polarisation that reverses across the cation planes, in μC/cm²", "methods_and_checks": ["DFT, from structures that the learned potential PET-MAD proposed. Each semilocal functional has its own relaxations, and any other method is a single point on those of r²SCAN+rVV10. The nearest checks against measurements follow, for r²SCAN+rVV10. The polarisation by the tetragonal route, against spontaneous ones inferred from Y-doped HfO2 films: 12% off on 3 values (mark 20%). This met our marks. That polarisation, against √3 times the remanent one of (111) HfO2 films with Ce, Y or Zr: 2.1 times as large on 5 values (mark 20%); the changes are 46% off; 2 of 2 go the right way. This missed our marks. A remanent value counts only the part of a film that is polar and switches."], "members": [{"member": "Hf0.5Zr0.5O2", "note": "Its own record lists a doubt. On the route across the cation planes, in r²SCAN+rVV10, r²SCAN, PBEsol and LDA, an atom ends on another site than its own, as when it fills a vacancy. That hop is part of the route's energies and of the charge that it moves. In images of the route across the cation planes, the DFT code warned of lower_energy_magnetic_state.", "r²SCAN+rVV10": 72.6, "r²SCAN": 73.9, "PBEsol": 71.9}, {"member": "HfO2", "note": "Its own record lists a doubt. On the route across the cation planes, in r²SCAN+rVV10, r²SCAN, PBEsol and LDA, an atom ends on another site than its own, as when it fills a vacancy. That hop is part of the route's energies and of the charge that it moves.", "r²SCAN+rVV10": 72.8, "r²SCAN": 74.0, "PBEsol": 72.3}, {"member": "ZrO2", "note": "Its own record lists a doubt. On the route across the cation planes, in r²SCAN+rVV10, r²SCAN, PBEsol and LDA, an atom ends on another site than its own, as when it fills a vacancy. That hop is part of the route's energies and of the charge that it moves. In images of the route across the cation planes, the DFT code warned of lower_energy_magnetic_state.", "r²SCAN+rVV10": 73.0, "r²SCAN": 74.3, "PBEsol": 72.4}], "agreement": {"margin": 0.3, "all methods": {"on_each_member's_sign": {"agree": 3, "disagree": 0}, "on_each_pair's_order": {"agree": 1, "disagree": 0, "too_close_to_tell": 2}}, "r²SCAN against r²SCAN+rVV10": {"on_each_member's_sign": {"agree": 3, "disagree": 0}, "on_each_pair's_order": {"agree": 1, "disagree": 0, "too_close_to_tell": 2}, "mean_difference": 1.27, "mean_absolute_difference_as_percent_of_the_mean_size": 1.7, "mean_absolute_difference_in_changes_between_members_as_percent_of_their_mean_size": null}, "PBEsol against r²SCAN+rVV10": {"on_each_member's_sign": {"agree": 3, "disagree": 0}, "on_each_pair's_order": {"agree": 1, "disagree": 0, "too_close_to_tell": 2}, "mean_difference": -0.6, "mean_absolute_difference_as_percent_of_the_mean_size": 0.8, "mean_absolute_difference_in_changes_between_members_as_percent_of_their_mean_size": null}}}]}